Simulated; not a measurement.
{"step": "CH2NH2* → CHNH2* + H*", "face": "Ru(0001)", "about": "Part of a network of reactions for the thermal atomic layer deposition of Ru on itself. The slab was cut from the crystal at rev-vdW-DF2's lattice (a = 2.711, c = 4.276 Å), and is 6.4 Å thick, with its lowest 50% of atoms held. In rev-vdW-DF2's tests of this slab with Cl, CO and an adatom, a finer k-mesh than the energies' moved an energy of adsorption by up to 0.01 eV (0.5%), a wider cell (where the site was the same) by 0.01 eV (0.6%), and more held layers by 0.07 eV (3.3%), where the percentages are of those energies' mean size.", "method": "Plane-wave PAW DFT in our DFT code. rev-vdW-DF2 made the structures and vibrations, from starts that learned potentials proposed, and r²SCAN+rVV10, optB88-vdW and RPBE are single points on those structures. optB88-vdW is close kin to rev-vdW-DF2, so their agreement shows little, and RPBE has no dispersion, so it binds large fragments too weakly. A star marks what is adsorbed. Each fragment is alone in its cell on a clean face, where a film that grows is crowded and rough. Energies are electronic, with no zero-point energy unless they say so. The slab is Ru64, with its lowest 32 atoms held, in a cell of 1.02 nm² by 22.5 Å, with a dipole correction. Its k-mesh is 2×2 shifted for structures and 3×3 shifted for energies, which are extrapolated from a Gaussian smearing of 0.2 eV. Each energy had a search for lower electronic states. rev-vdW-DF2's also tested for a magnet, and the other methods have spin only where it found one. Wavenumbers are with the slab held still, so by the reduced mass the stretch of a bond to one of its atoms is too low, by up to about half where that atom is much the lighter. Reactants and products are each at their lowest found, and apart, from runs that aren't among those timed here. Atoms count as bonded within 1.22 times the sum of their covalent radii plus 0.1 Å, and hollows of different stacking aren't told apart.", "search": "The learned potential PET-MAD began 18 scans and 40 guesses with the bonds half made, and refined the lowest, which it also tried at 24 other places. DFT tried 2 of the lowest paths, and a lower one may exist. Moves between sites and conformers are taken to be faster than the step. One calculator jumped between all these structures, which is the likely cause of any warning on its trajectory's energy.", "known_errors": ["Against 15 barriers of small molecules on Ru, Rh, Ir and NiAl, derived from measurements (three are those of functionals that match molecular beams, one of them RPBE), the mean absolute error was 0.41 eV (46% of the mean size) in rev-vdW-DF2, 0.50 (55%) in r²SCAN+rVV10, 0.35 (39%) in optB88-vdW and 0.16 (18%) in RPBE. On average rev-vdW-DF2 put the 7 from the gas 0.56 eV (77%) too low, the 5 splittings on the surface 0.29 eV (31%) too low and the 3 recombinations 0.28 eV (22%) too high. In rev-vdW-DF2, 29 differences between them of over 0.2 eV (0.87 on average) were 58% off, and 86% had the right sign. So rev-vdW-DF2 missed our pass mark (0.2 eV and 25%, with differences under 50% off and 85% right in sign). RPBE met it. Trends between faces are barely tested. No measured case had a halogen, a precursor or a large ligand, or was on Mo or a silicide.", "A random 162 steps were searched again on PET-MAD alone, about three times as hard and from another seed. In rev-vdW-DF2 its top was over 0.1 eV lower (about 14% of a typical barrier) in 24, and that much higher in 11. Only 10 of the lower ones were converged saddles that lead to the products, and those were at most 0.5 eV lower.", "As a test of the program alone, VASP made r²SCAN+rVV10 single points on the same structures for 1099 steps of smaller fragments without spin. Its barriers differed from our DFT code's by a mean 0.004 eV (0.6% of their mean size), and by at most 0.03."], "outcome": "The top is a saddle that was converged on DFT's forces, with a negative curvature along its mode. DFT relaxations from its two sides gave the structures before and after it. Those could stop at 0.05 eV/Å, so either may be a shelf and no true minimum.", "top_above_the_reactants_eV": {"rev-vdW-DF2": 0.31, "r²SCAN+rVV10": 0.31, "optB88-vdW": 0.35, "RPBE": 0.34, "range": "0.04 eV, 12% of their mean size (0.04 eV without RPBE)"}, "reaction_energy_eV": {"rev-vdW-DF2": -0.24, "r²SCAN+rVV10": -0.26, "optB88-vdW": -0.2, "RPBE": -0.19, "range": "0.07 eV, 31% of their mean size (0.06 eV without RPBE)", "signs": "agree"}, "rates": {"about": "By transition-state theory, at kT/h over the highest in free energy of the top and the two sides, with no tunnelling, diffusion or count of equivalent paths. Where two fragments meet, a constant is per site, and is to be multiplied by both coverages. The adsorbate's atoms vibrate harmonically on a rigid slab, with imaginary modes and those under 50 cm⁻¹ raised to that, which understates the entropy of what is loosely bound.", "°C": [200, 300, 400], "forward": {"rev-vdW-DF2_zero_point_change_to_the_top_eV": -0.12, "rev-vdW-DF2_prefactor_over_the_top_at_300_°C_per_s": "5.7e+12", "log10_rate_constant_per_s": {"rev-vdW-DF2": [10.7, 11.1, 11.4], "r²SCAN+rVV10": [10.7, 11.1, 11.4], "optB88-vdW": [10.3, 10.7, 11.1], "RPBE": [10.3, 10.8, 11.1], "range": [0.4, 0.4, 0.3], "range_without_RPBE": [0.4, 0.4, 0.3]}}, "backward": {"rev-vdW-DF2_zero_point_change_to_the_top_eV": 0.01, "rev-vdW-DF2_prefactor_over_the_top_at_300_°C_per_s": "9.8e+12", "log10_rate_constant_per_s": {"rev-vdW-DF2": [7.0, 8.1, 8.9], "r²SCAN+rVV10": [6.8, 7.9, 8.7], "optB88-vdW": [7.0, 8.1, 8.9], "RPBE": [7.2, 8.2, 9.0], "range": [0.4, 0.3, 0.3], "range_without_RPBE": [0.2, 0.2, 0.2]}}}, "in_rev-vdW-DF2": {"apart": {"CH2NH2*": "C to 2 Ru; N to 1 Ru", "CHNH2*": "C to 2 Ru; N to 1 Ru", "H*": "H to 3 Ru"}, "along_the_path": {"before": {"eV_against_the_top_on_the_structures_mesh": -0.31, "parting_C1–H2_Å": 1.15, "bonded": "C to 2 Ru; H to 1 Ru; N to 1 Ru"}, "top": {"eV_against_the_top_on_the_structures_mesh": 0.0, "parting_C1–H2_Å": 1.59, "bonded": "C to 2 Ru; H to 1 Ru; N to 1 Ru"}, "after": {"eV_against_the_top_on_the_structures_mesh": -0.56, "parting_C1–H2_Å": 2.96, "bonded": "C to 2 Ru; H to 3 Ru; N to 1 Ru"}}, "at_the_top": {"bonds_to_the_slab_Å": {"C1–Ru(s)": [2.1, 2.14], "H2–Ru(s)": [1.67], "N4–Ru(s)": [2.15]}, "own_bonds_Å": {"C1–H3": 1.1, "C1–N4": 1.48, "N4–H5": 1.03, "N4–H6": 1.03}, "bader_charge_e": -0.26, "bader_charges_e": {"C1": -0.01, "H2": -0.06, "H3": 0.04, "N4": -0.99, "H5": 0.37, "H6": 0.38}, "work_function_eV": {"clean": 5.3, "with_it": 4.47}, "d_band_centre_of_the_bonded_atoms_when_clean_eV": -1.46, "largest_move_of_a_slab_atom_Å": 0.1, "wavenumbers_cm-1": "824i 188 217 335 409 515 542 610 888 941 958 1098 1202 1534 1842 2934 3287 3380", "structure_Å": "C1 0.00 0.00 1.70; H2 -1.56 -0.35 1.75; H3 0.17 -0.67 2.55; N4 -0.01 1.43 2.07; H5 -0.85 1.71 2.60; H6 0.83 1.71 2.58; Ru(s) 1.31 -0.29 0.07; Ru(s) -1.39 -0.30 0.09; Ru(s) -0.03 2.10 0.03"}}, "run_times": ["a search for a fragment's poses with the learned potential PET-MAD (70 atoms): 102 s on 16 vCPUs (AMD EPYC).", "a search for a step's saddles with the learned potential PET-MAD (70 atoms): 364 s on 16 vCPUs (AMD EPYC).", "rev-vdW-DF2 search for a saddle and its ends in our DFT code, with the learned potential PET-MAD choosing the steps (70 atoms): 377 s on 16 vCPUs (AMD EPYC).", "rev-vdW-DF2 relaxation of a slab in our DFT code (64 atoms): 29 s on 16 vCPUs (AMD EPYC).", "rev-vdW-DF2 single point on a slab in our DFT code, with a search for lower electronic states, 3 runs (64 to 70 atoms): 16 to 310 s each on 16 vCPUs (AMD EPYC).", "r²SCAN+rVV10 single point on a slab in our DFT code, with a search for lower electronic states, 2 runs (64 to 70 atoms): 118 to 130 s each on 16 vCPUs (AMD EPYC).", "optB88-vdW single point on a slab in our DFT code, with a search for lower electronic states, 2 runs (64 to 70 atoms): 32 to 41 s each on 16 vCPUs (AMD EPYC).", "RPBE single point on a slab in our DFT code, with a search for lower electronic states, 2 runs (64 to 70 atoms): 24 to 31 s each on 16 vCPUs (AMD EPYC).", "rev-vdW-DF2 force constants of an adsorbate by finite differences in our DFT code (70 atoms): 377 s on 16 vCPUs (AMD EPYC)."]}